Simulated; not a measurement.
{"formula": "CsPtUSe3", "space_group": "Cmcm", "property": "orbital make-up of the electronic states", "method": {"name": "r²SCAN+rVV10, with Löwdin's projections of the states", "program": "our DFT code", "known_error": "In our tests on 61 crystals, our DFT code and VASP agreed within 0.05 eV on a centre and 1 point on a share nine times in ten, but another choice of orbitals often changes a share by 10 to 60% of itself, and typically moves a centre by 0.1 eV, or by 0.3 for an early metal's d and 0.7 for a metal's p."}, "notes": ["Our DFT code projects the states on free atoms' orbitals, made orthogonal by Löwdin's method, and our own script averages over energy, so counts and shares are approximate.", "A shell's centre is the mean energy of the middle 80% of its filled states, over all its element's atoms, and its marks are the means around their 10% and 90% points. Its count includes its share of the bonds, so a formally empty shell has one too.", "Energies are from the Fermi level, and states are counted down to −12 eV, or −17 for Cs 5p, U 6d and Se 4p. A shell may have gaps between its marks, so its centre is a mean and needn't be a level. Weight in a distant band can pull a mark far out, and the centre too.", "In reality the 5f states of U are much changed by spin–orbit coupling and by correlation, which are left out, so their figures are only a rough guide.", "Densities of states are of both spins, and are converged to about 5%, except beside narrow peaks and in dips. Those at the Fermi level are averaged over about 0.1 eV, so beside a steep edge they take in its tail.", "The empty d shell of Cs isn't projected on, though those of Ca, Sr and Ba are. So the other atoms' figures take in part of that weight, and can read up to about a fifth higher than they would beside one of those three.", "The rest of the states lies in shells that aren't named, such as most elements' outer s, or in no orbital, as between the atoms. Most metals' empty p shells aren't projected on, so their neighbours' counts and shares take in part of that weight.", "The d shell of U is wide enough to take in part of the neighbours' states, so its weight in the filled states and at the Fermi level can be too high.", "These states are calculated without spin–orbit coupling, which would split Cs 5p, Pt 5d and Se 4p.", "The remaining notes are on the crystal's structure and ground state.", "A partly filled 5f shell has several states in r²SCAN, and a calculation can end in one that is up to 0.1 eV per atom above the lowest, with another gap and another ranking of the magnetic orders.", "The ground state's moments on uranium are the spins alone, without the orbital moments that spin–orbit coupling brings. The real moments on uranium, and their order, may be quite different, or they may vanish.", "r²SCAN puts the filled 5f levels of uranium too high and the empty ones too low, which can close a gap.", "r²SCAN+rVV10 can give a metal moments that are too large, or that the real one lacks, and can choose the wrong order."], "caution": "The crystal's structure or ground state is in some doubt; see the notes after the results.", "structure": {"cell": {"a": 3.985, "b": 16.103, "c": 10.542}, "sites": [["Cs", "4c", 0, 0.2542, 0.25], ["Pt", "4c", 0, 0.5322, 0.25], ["U", "4a", 0, 0, 0], ["Se", "4c", 0, 0.9391, 0.25], ["Se", "8f", 0, 0.378, 0.5511]], "relaxed_in": "r²SCAN+rVV10", "starting_structure": "a calculated one from the Alexandria database"}, "values": {"filled_shells": {"Cs 5p": {"electrons_per_atom": 6.0, "centre_eV": -8.93, "lower_mark_eV": -9.4, "upper_mark_eV": -8.4}, "Pt 5d": {"electrons_per_atom": 8.8, "centre_eV": -3.04, "lower_mark_eV": -5.0, "upper_mark_eV": -0.8}, "U 6d": {"electrons_per_atom": 2.6, "centre_eV": null, "lower_mark_eV": null, "upper_mark_eV": -1.2}, "U 5f": {"electrons_per_atom": 2.9, "centre_eV": -0.8, "lower_mark_eV": -2.6, "upper_mark_eV": -0.2}, "Se 4p": {"electrons_per_atom": 4.4, "centre_eV": -3.2, "lower_mark_eV": -5.3, "upper_mark_eV": -1.1}}, "states_at_the_fermi_level_per_eV_per_atom": 0.41, "mean_states_per_eV_per_atom_in_ranges_from_the_fermi_level": {"−1.5 to 0 eV": 0.75, "−0.3 to 0 eV": 0.56, "0 to 0.3 eV": 0.34, "0 to 1.5 eV": 0.56}, "shares_at_the_fermi_level_percent": {"U 5f": 49, "Se 4p": 22, "Pt 5d": 21, "U 6d": 5, "the rest": 3}, "states_at_the_fermi_level_per_eV_per_atom_of_its_element": {"Pt 5d": 0.52, "U 6d": 0.13, "U 5f": 1.22, "Se 4p": 0.18}}, "ground_state": {"method": "r²SCAN+rVV10", "program": "our DFT code", "energy_above_hull_meV_per_atom": 28, "magnetic_order": "antiferromagnetic", "kind_of_order_is_decided_in_this_method": false}, "notes_on_the_results": {"notes": ["Part of U 6d lies far down, among the s bands, which pull its lower mark down to −12.9 eV, and can pull its centre too, which comes out at −4.25 eV, so neither is given as a value.", "Within 1.5 eV of the Fermi level the density of states, per eV and atom and averaged over about 0.1 eV, is highest (1.47) at the upper end of that range. Within 1.5 eV of the Fermi level it is lowest (0.19) at +0.60 eV.", "The remaining notes are on the crystal's structure and ground state.", "The magnetic order is undecided, since the lowest states are too close to rank with confidence."]}, "run_times": {"this_property": ["Our DFT code, r²SCAN+rVV10 single point with density of states (24 atoms, 108 k-points, 476-point k-mesh for the density of states, spin-polarised): 5.9 min on 16 vCPUs (AMD EPYC)."]}}